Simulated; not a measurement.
{"formula": "Ag2In6Sn", "space_group": "C2/m", "property": "electric field gradients and quadrupole couplings", "method": {"name": "r²SCAN", "program": "dft", "known_error": "In our tests on 74 crystals, 83 quadrupole couplings of various elements lay typically 10% from the measured ones, and within 25% four times in five, though small ones can be far off."}, "notes": ["The gradients are for atoms at rest. Vzz is the tensor's principal value of largest size. A coupling is the size of eQVzz/h, for the isotope's tabulated quadrupole moment Q (Stone, IAEA, INDC(NDS)-0833, 2021). A site's number counts its element's sites in the structure's order.", "Spin–orbit coupling is left out, which can move the gradients at and beside In and Sn. In our tests it moved some heavy elements' by next to nothing, and Bi's in Bi₂Se₃ by over half.", "The remaining notes are on the crystal's structure and ground state.", "r²SCAN puts grey tin, the reference for Sn, about 0.1 eV per atom too far below white tin, the metal (against the real difference in Mehl et al., arXiv:2010.07168). So a metal's formation energy can be about 0.1 eV too high for each Sn atom, as our fit to measured intermetallics also finds, with a wide scatter. That changes its energy above the hull only where elemental Sn is a competing phase."], "caution": "Some of these results are doubtful; see the notes after them.", "values": {"sites": {"Ag": {"Vzz_1e21_V_per_m2": 1.48, "asymmetry": 0.57}, "In1": {"Vzz_1e21_V_per_m2": 4.36, "asymmetry": 0.25, "Vzz_axis": "at 87° to its shortest bond (to Ag)", "isotope": "115In", "quadrupole_coupling_size_MHz": 81.4, "highest_NQR_line_MHz": 13.5}, "In2": {"Vzz_1e21_V_per_m2": 12.0, "asymmetry": 0.15, "Vzz_axis": "along c", "isotope": "115In", "quadrupole_coupling_size_MHz": 224, "highest_NQR_line_MHz": 37.3}, "In3": {"Vzz_1e21_V_per_m2": -4.54, "asymmetry": 0.07, "Vzz_axis": "at 45° to its shortest bond (to Ag)", "isotope": "115In", "quadrupole_coupling_size_MHz": 84.8, "highest_NQR_line_MHz": 14.1}, "Sn": {"Vzz_1e21_V_per_m2": 10.0, "asymmetry": 0.33}}}, "structure": {"cell": {"a": 8.752, "b": 4.587, "c": 11.855, "beta": 103.25}, "sites": [["Ag", "4i", 0.503, 0, 0.3719], ["In", "4i", 0.1312, 0, 0.2727], ["In", "4i", 0.1644, 0, 0.5768], ["In", "4i", 0.3727, 0, 0.1196], ["Sn", "2a", 0, 0, 0]], "relaxed_in": "r²SCAN", "starting_structure": "a calculated one from the Alexandria database"}, "ground_state": {"method": "r²SCAN", "program": "dft", "energy_above_hull_meV_per_atom": 68, "magnetic_order": "none"}, "notes_on_the_results": {"notes": ["By Löwdin's projections, In1's p orbital along the axis of Vzz holds 0.60 electrons, and the two across it 0.67 each on average; In2's p orbital along the axis of Vzz holds 0.54 electrons, and the two across it 0.74 each on average; In3's p orbital along the axis of Vzz holds 0.61 electrons, and the two across it 0.54 each on average. These counts move charge from anions to cations, so they compare only between sites with like neighbours, and to about 0.03 electron. In our tests such counts followed large changes of a gradient, but not always those of about 10%.", "At Ag and Sn, a coarser mesh of k-points may change the gradient by up to a quarter, or by 0.04 × 10²¹ V/m² where it is small."]}, "run_times": {"this_property": ["r²SCAN single point with electric field gradients, 2 runs (9 atoms): 22 s (864 k-points) and 37 s (1,875 k-points) on 16 vCPUs (AMD EPYC).", "r²SCAN single point (9 atoms, 405 k-points): 15 s on 16 vCPUs (AMD EPYC).", "Together these used 20 vCPU-minutes."]}}